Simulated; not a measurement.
{"material": "amorphous Ga₀.₉Sc₀.₁O₀.₉₁N₀.₃₉ on 4H-SiC", "family": "amorphous insulators on GaN and silicon carbide", "design": {"channel": "4H-SiC", "host": "Ga", "guest": "Sc", "share": 0.1, "nitrogen": 0.3}, "what": "one cell of amorphous Ga₀.₉Sc₀.₁O₀.₉₁N₀.₃₉", "formula": "Ga50Sc6N22O51", "method": "Quenched from the melt with the learned potential PET-MAD, which also gave the vibrations, and relaxed with its cell in r²SCAN (our DFT code). The gap with vibrations is from one snapshot, so its difference from the gap at rest is noisy. A gap is at Γ. It passes over one filled level for every 20 anions, and up to as many empty ones that are spread over fewer than ten atoms. The optical permittivity is from r²SCAN in VASP.", "check_against_measurements": {"summary": "Barriers for holes were compared with 18 photoemission values from three groups, mostly of simple oxides on GaN. A change of insulator within one group's values was 0.63 eV off, against 1.03 eV for predicting no change, but among the metal oxides alone it was hardly better than predicting no change. Barriers for electrons failed the same check (1.6 eV off, no better than no change), and oxynitrides, the interface's own dipole and the other properties are unchecked.", "properties": {"barrier for holes": {"bar": "missed, with an error in a change of 0.63 eV, where 0.5 was allowed and predicting no change gives 1.03", "least_change_taken_as_resolved": "0.65 eV"}}, "failed": {"barrier for electrons": "an error in a change of 1.63 eV, against a bar of 0.50 and 1.60 for predicting no change"}}, "known_limit": "Against 12 measured cases on GaN and SiC, ten of this method's conduction edges were within about 0.8 eV, as often high as low. MgO's was about 3 eV too low, and that of an oxide of Al and Ti 1.5 eV too high. So a change in the barrier for electrons between insulators was no better than predicting none.", "caveats": ["By our own rule, a cell is partly crystallised if its cations' strongest Bragg peak is over half a perfect crystal's. Glassy ones have 0.15 to 0.4 of it, and some lie between.", "The hybrid's gaps of these glasses can miss those of real films by about 2 eV either way. Silica's is 9.9 eV against a measured 8.9 (Afanas'ev and Stesmans, 2000), and MgO's barriers on GaN are 2.3 eV for holes and 0.1 for electrons, against a measured 1.2 and 2.8 (Supardan and colleagues, 2019)."], "quench_ps": 14.4, "partly_crystallised": false, "density_g_cm3": 4.987, "optical_permittivity_zz": 4.134, "gap_ev": {"r2scan": 2.206, "hse06": 3.128, "dielectric_dependent_pbe0": 3.785, "dielectric_dependent_pbe0_with_vibrations": 3.659}, "cations": {"Ga": {"anions_around": 4.14, "median_bond_angstrom": 1.9}, "Sc": {"anions_around": 5.833, "median_bond_angstrom": 2.142}}, "largest_force_left_ev_angstrom": 0.034, "structure_from_learned_potential": {"lattice_angstrom": [[11.742, 0.0, 0.0], [0.0, 11.742, 0.0], [0.0, 0.0, 11.742]], "sites_fractional": [["O", 0.6461, 0.135, 0.6817], ["Ga", 0.5802, 0.5865, 0.0548], ["O", 0.1496, 0.5537, 0.9953], ["Ga", 0.4108, 0.3168, 0.8799], ["O", 0.5892, 0.4796, 0.9269], ["O", 0.0134, 0.3936, 0.3733], ["O", 0.6012, 0.1128, 0.2664], ["O", 0.2841, 0.3063, 0.3896], ["Ga", 0.7725, 0.7076, 0.929], ["Ga", 0.1295, 0.8901, 0.9988], ["O", 0.7015, 0.5311, 0.4384], ["O", 0.8427, 0.8387, 0.4208], ["N", 0.6116, 0.8502, 0.3179], ["O", 0.6954, 0.9619, 0.0843], ["Ga", 0.6481, 0.4628, 0.2828], ["O", 0.2694, 0.9558, 0.8664], ["Ga", 0.3628, 0.7263, 0.9937], ["O", 0.7777, 0.3476, 0.8678], ["Ga", 0.7908, 0.1036, 0.6213], ["Ga", 0.8427, 0.5594, 0.1268], ["Ga", 0.5905, 0.5072, 0.5519], ["Ga", 0.1226, 0.0832, 0.4571], ["Ga", 0.6783, 0.9737, 0.2398], ["Ga", 0.3905, 0.5208, 0.2109], ["Ga", 0.3924, 0.5867, 0.7593], ["Ga", 0.5584, 0.8655, 0.4765], ["N", 0.9413, 0.7613, 0.64], ["Ga", 0.0601, 0.8283, 0.5462], ["Ga", 0.1051, 0.5247, 0.1457], ["Ga", 0.3156, 0.0766, 0.9617], ["O", 0.3291, 0.1643, 0.2066], ["N", 0.0773, 0.5912, 0.7584], ["O", 0.0664, 0.2203, 0.4945], ["O", 0.2358, 0.7874, 0.065], ["Ga", 0.1523, 0.3717, 0.4614], ["O", 0.4513, 0.8594, 0.9712], ["O", 0.6464, 0.2407, 0.0403], ["O", 0.7788, 0.9518, 0.6685], ["N", 0.3467, 0.6557, 0.286], ["Ga", 0.4834, 0.7398, 0.3073], ["Ga", 0.44, 0.3533, 0.4086], ["N", 0.1602, 0.7628, 0.4445], ["N", 0.3354, 0.7217, 0.8309], ["O", 0.8167, 0.8561, 0.8935], ["Ga", 0.6374, 0.501, 0.7832], ["Ga", 0.8745, 0.9888, 0.4109], ["Ga", 0.4112, 0.8643, 0.8107], ["Ga", 0.9645, 0.5947, 0.636], ["O", 0.0057, 0.9816, 0.5038], ["Ga", 0.0189, 0.2954, 0.6378], ["O", 0.0767, 0.2543, 0.7944], ["O", 0.7409, 0.6346, 0.7868], ["O", 0.5354, 0.0203, 0.5045], ["O", 0.8519, 0.1064, 0.932], ["Sc", 0.501, 0.2226, 0.1356], ["N", 0.4164, 0.5876, 0.0578], ["Sc", 0.3821, 0.0784, 0.5829], ["O", 0.4559, 0.0805, 0.0354], ["O", 0.4399, 0.9878, 0.7142], ["Sc", 0.943, 0.8668, 0.7848], ["Ga", 0.6953, 0.3846, 0.0016], ["O", 0.3, 0.2011, 0.8657], ["Ga", 0.2857, 0.8653, 0.4233], ["Ga", 0.8733, 0.4562, 0.4495], ["Ga", 0.8073, 0.8185, 0.5743], ["O", 0.1966, 0.0294, 0.06], ["N", 0.1721, 0.3615, 0.6264], ["O", 0.8396, 0.6855, 0.2296], ["N", 0.9117, 0.437, 0.6136], ["Ga", 0.6247, 0.7149, 0.6934], ["O", 0.026, 0.0148, 0.7964], ["O", 0.5721, 0.8341, 0.773], ["O", 0.7973, 0.3803, 0.3247], ["O", 0.9448, 0.6037, 0.4623], ["N", 0.5338, 0.586, 0.6894], ["N", 0.7007, 0.4869, 0.1242], ["O", 0.9616, 0.4555, 0.1503], ["O", 0.4083, 0.3314, 0.0361], ["Ga", 0.2398, 0.0337, 0.2146], ["O", 0.5444, 0.2666, 0.8249], ["N", 0.3232, 0.453, 0.8357], ["N", 0.4936, 0.3898, 0.259], ["Ga", 0.0784, 0.6354, 0.3814], ["Ga", 0.1833, 0.7282, 0.7659], ["O", 0.1031, 0.0572, 0.2939], ["O", 0.4464, 0.4896, 0.4869], ["Ga", 0.9602, 0.1563, 0.8277], ["O", 0.8389, 0.0156, 0.263], ["O", 0.2685, 0.0201, 0.4577], ["N", 0.6644, 0.7594, 0.546], ["N", 0.0829, 0.6719, 0.2194], ["Ga", 0.6146, 0.1301, 0.4205], ["Ga", 0.1931, 0.4826, 0.7253], ["Ga", 0.2313, 0.7446, 0.2167], ["O", 0.6464, 0.718, 0.0142], ["Ga", 0.0383, 0.6351, 0.9153], ["O", 0.2861, 0.8922, 0.2627], ["Ga", 0.2346, 0.2409, 0.7216], ["Ga", 0.2718, 0.3039, 0.231], ["Ga", 0.9563, 0.7579, 0.1454], ["N", 0.2431, 0.4391, 0.1617], ["N", 0.8806, 0.2097, 0.6916], ["N", 0.6538, 0.394, 0.6562], ["Ga", 0.9786, 0.0579, 0.1901], ["Ga", 0.8377, 0.9651, 0.0054], ["O", 0.1708, 0.8554, 0.6641], ["N", 0.9774, 0.9192, 0.092], ["Ga", 0.5607, 0.9624, 0.0008], ["N", 0.9066, 0.6546, 0.0103], ["N", 0.0758, 0.7937, 0.8793], ["Sc", 0.3206, 0.6239, 0.479], ["Sc", 0.6886, 0.1839, 0.8843], ["O", 0.5929, 0.6246, 0.2713], ["Ga", 0.1724, 0.9882, 0.7478], ["Ga", 0.8039, 0.3555, 0.7041], ["O", 0.2159, 0.0991, 0.6521], ["O", 0.2776, 0.6022, 0.6466], ["Sc", 0.7273, 0.7072, 0.3604], ["Ga", 0.549, 0.2672, 0.6617], ["O", 0.7688, 0.0975, 0.4664], ["O", 0.3934, 0.237, 0.6451], ["Ga", 0.3018, 0.4744, 0.0013], ["Ga", 0.9328, 0.3318, 0.2504], ["Ga", 0.6068, 0.9828, 0.7282], ["O", 0.6307, 0.0254, 0.8777], ["N", 0.4194, 0.7855, 0.4652], ["O", 0.1864, 0.5262, 0.4274], ["O", 0.9664, 0.209, 0.1667], ["O", 0.5452, 0.2566, 0.4815]]}, "structure_after_r2scan": {"lattice_angstrom": [[11.396, 0.176, -0.085], [0.176, 11.683, 0.23], [-0.085, 0.23, 12.212]], "sites_fractional": [["O", 0.6467, 0.1278, 0.6818], ["Ga", 0.575, 0.5786, 0.0345], ["O", 0.1497, 0.5535, 0.0078], ["Ga", 0.4107, 0.3194, 0.8806], ["O", 0.5855, 0.4733, 0.9202], ["O", 0.0001, 0.3918, 0.3888], ["O", 0.602, 0.1102, 0.2614], ["O", 0.2904, 0.3079, 0.3959], ["Ga", 0.7736, 0.7092, 0.9215], ["Ga", 0.1242, 0.8955, 0.9966], ["O", 0.7218, 0.5543, 0.4835], ["O", 0.8449, 0.8384, 0.4318], ["N", 0.6148, 0.8426, 0.3208], ["O", 0.6976, 0.9583, 0.0858], ["Ga", 0.6413, 0.4548, 0.2629], ["O", 0.271, 0.958, 0.8641], ["Ga", 0.3593, 0.7263, 0.9907], ["O", 0.7737, 0.3547, 0.8576], ["Ga", 0.7915, 0.104, 0.616], ["Ga", 0.8348, 0.569, 0.1283], ["Ga", 0.5923, 0.513, 0.5594], ["Ga", 0.1208, 0.085, 0.4475], ["Ga", 0.6776, 0.9638, 0.2382], ["Ga", 0.3849, 0.523, 0.2081], ["Ga", 0.3927, 0.5863, 0.763], ["Ga", 0.5555, 0.865, 0.4701], ["N", 0.9433, 0.7556, 0.6428], ["Ga", 0.0621, 0.823, 0.5497], ["Ga", 0.1047, 0.5284, 0.1544], ["Ga", 0.3149, 0.0754, 0.9553], ["O", 0.3328, 0.1638, 0.2084], ["N", 0.0764, 0.5888, 0.7784], ["O", 0.0796, 0.221, 0.5008], ["O", 0.236, 0.7921, 0.0638], ["Ga", 0.1538, 0.3729, 0.4655], ["O", 0.4501, 0.8588, 0.9695], ["O", 0.6471, 0.2377, 0.0319], ["O", 0.7879, 0.9516, 0.6726], ["N", 0.351, 0.6553, 0.2831], ["Ga", 0.4928, 0.7276, 0.3142], ["Ga", 0.4479, 0.3601, 0.4107], ["N", 0.1577, 0.7609, 0.4463], ["N", 0.3381, 0.7209, 0.8333], ["O", 0.8172, 0.8608, 0.8925], ["Ga", 0.6449, 0.4851, 0.7835], ["Ga", 0.8741, 0.9873, 0.4111], ["Ga", 0.4188, 0.861, 0.8134], ["Ga", 0.9452, 0.5939, 0.6793], ["O", 0.0089, 0.9815, 0.5001], ["Ga", 0.0261, 0.2955, 0.6372], ["O", 0.0802, 0.2522, 0.7888], ["O", 0.7614, 0.6275, 0.7837], ["O", 0.5296, 0.0214, 0.489], ["O", 0.853, 0.1095, 0.9231], ["Sc", 0.5016, 0.2122, 0.1305], ["N", 0.4126, 0.5847, 0.0579], ["Sc", 0.3838, 0.0708, 0.5771], ["O", 0.4555, 0.0777, 0.0356], ["O", 0.4488, 0.9738, 0.7047], ["Sc", 0.9392, 0.8689, 0.7799], ["Ga", 0.7024, 0.3802, 0.998], ["O", 0.3082, 0.1994, 0.8576], ["Ga", 0.282, 0.8641, 0.4135], ["Ga", 0.8685, 0.4727, 0.4594], ["Ga", 0.8059, 0.8191, 0.5771], ["O", 0.1958, 0.0354, 0.0537], ["N", 0.1781, 0.3658, 0.6275], ["O", 0.8269, 0.6995, 0.2157], ["N", 0.9176, 0.4467, 0.6188], ["Ga", 0.6265, 0.7126, 0.6973], ["O", 0.0244, 0.0133, 0.79], ["O", 0.5873, 0.8244, 0.7895], ["O", 0.7812, 0.3967, 0.3321], ["O", 0.922, 0.6182, 0.419], ["N", 0.5379, 0.5833, 0.6957], ["N", 0.698, 0.4832, 0.1135], ["O", 0.9579, 0.4638, 0.167], ["O", 0.4047, 0.3279, 0.031], ["Ga", 0.2353, 0.0403, 0.2043], ["O", 0.542, 0.2691, 0.8165], ["N", 0.3204, 0.4565, 0.8409], ["N", 0.4852, 0.3859, 0.2576], ["Ga", 0.0715, 0.6448, 0.3744], ["Ga", 0.1798, 0.7278, 0.7731], ["O", 0.0998, 0.0695, 0.2879], ["O", 0.4498, 0.4931, 0.4873], ["Ga", 0.961, 0.1563, 0.8188], ["O", 0.8386, 0.004, 0.2665], ["O", 0.2673, 0.0146, 0.4584], ["N", 0.6576, 0.7723, 0.5599], ["N", 0.0841, 0.6791, 0.2173], ["Ga", 0.6122, 0.1303, 0.4103], ["Ga", 0.1915, 0.4808, 0.7293], ["Ga", 0.2348, 0.7486, 0.2111], ["O", 0.6416, 0.7109, 0.9983], ["Ga", 0.04, 0.6381, 0.9257], ["O", 0.2749, 0.8957, 0.2594], ["Ga", 0.2461, 0.2365, 0.7145], ["Ga", 0.2873, 0.3065, 0.2441], ["Ga", 0.9527, 0.7639, 0.141], ["N", 0.2441, 0.4376, 0.1674], ["N", 0.8842, 0.2092, 0.6814], ["N", 0.6517, 0.3881, 0.6542], ["Ga", 0.9665, 0.0651, 0.191], ["Ga", 0.8375, 0.9673, 0.9996], ["O", 0.1676, 0.8524, 0.6683], ["N", 0.9766, 0.9278, 0.0899], ["Ga", 0.5623, 0.9573, 0.0007], ["N", 0.9055, 0.6591, 0.0138], ["N", 0.0751, 0.7961, 0.8832], ["Sc", 0.3133, 0.6247, 0.4842], ["Sc", 0.6835, 0.1838, 0.8812], ["O", 0.6096, 0.6086, 0.2954], ["Ga", 0.1746, 0.9859, 0.7439], ["Ga", 0.8071, 0.3539, 0.6938], ["O", 0.2214, 0.0963, 0.6521], ["O", 0.2749, 0.603, 0.65], ["Sc", 0.7519, 0.6959, 0.3697], ["Ga", 0.5504, 0.2625, 0.658], ["O", 0.7693, 0.0968, 0.4661], ["O", 0.397, 0.2295, 0.6346], ["Ga", 0.3002, 0.4704, 0.0052], ["Ga", 0.921, 0.3412, 0.2656], ["Ga", 0.618, 0.9734, 0.7356], ["O", 0.626, 0.0249, 0.8785], ["N", 0.4187, 0.7788, 0.4576], ["O", 0.1803, 0.528, 0.4266], ["O", 0.9318, 0.2176, 0.1816], ["O", 0.5566, 0.2583, 0.4764]]}, "run_times": ["r²SCAN and HSE06 on the channel's crystal in our DFT code (8 atoms): 8 s on 16 vCPUs (Intel Xeon).", "melt, quench and vibrations of the glass with PET-MAD, 6 runs (129 atoms): 952 to 2,418 s each on 4 vCPUs (AMD EPYC, Intel Xeon).", "r²SCAN relaxation of the glass in our DFT code, 6 runs (129 atoms): 241 to 746 s each on 16 vCPUs (AMD EPYC, Intel Xeon).", "levels of the glass in our DFT code, once with HSE06 and twice with dielectric-dependent PBE0, 6 runs (129 atoms): 669 to 1,073 s each on 16 vCPUs (AMD EPYC, Intel Xeon).", "melt and quench of the insulator on the channel with PET-MAD, 10 runs (296 atoms): 931 to 2,031 s each on 16 vCPUs (AMD EPYC, Intel Xeon).", "r²SCAN relaxation of the stack in our DFT code, 10 runs (392 atoms): 174 to 614 s each on 16 vCPUs (AMD EPYC, Intel Xeon)."]}